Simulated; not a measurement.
{"title": "On amorphous HfO₂ with 6.7 F per nm², one Hf atom takes 1 H in exchange for the surface's halide", "sort": "ligand exchange", "process": "A model of a step in thermal atomic layer etching. Materials and reagents are varied systematically, so this pair needn't be a known or workable etch.", "surface": "amorphous HfO₂ with 6.7 F per nm². The reacting atom is one of the top Hf atoms, chosen for its bonds to F. As prepared it has 5 F and 1 O as neighbours, of which 1 F is terminal. But the starting surface here is a rebuilt form that a search found, 0.21 eV below the prepared one in r²SCAN+rVV10, in which the Hf atom has 5 F and 1 O as neighbours. An O and an F beside that atom have traded sites.", "notation": "Each energy is that of its equation's right side less the left, so it's negative where energy is released. What isn't in square brackets is a gas.", "series": [{"series": "On fluorides and fluorinated surfaces, a metal atom takes 1 H in exchange for the surface's halide", "what_changes": "the surface", "here": "amorphous HfO₂ with 6.7 F per nm²"}, {"series": "On surfaces of HfO₂ that end in a halide, a metal atom takes 1 H in exchange for the surface's halide", "what_changes": "the face or the site", "here": "amorphous HfO₂ with 6.7 F per nm²"}, {"series": "On amorphous HfO₂ with 6.7 F per nm², one Hf atom takes 1 of an anionic ligand in exchange for the surface's halide", "what_changes": "the ligand", "here": "H"}, {"series": "On amorphous HfO₂ with 6.7 F per nm², one Hf atom takes one H after another", "what_changes": "their number", "here": 1}], "method": {"slab": "The slab was cut from a glass that the learned potential PET-MAD-S 1.6 quenched from the melt, and that r²SCAN+rVV10 relaxed to zero stress. Its lower part is held, and carries three split water molecules. That potential placed the water, and annealed the slab, and r²SCAN+rVV10 then chose among several forms. The top's F atoms took the places of the hydroxyls from four split water molecules. For this record DFT relaxed all but the 49 held atoms of the slab's 97 (Hf₂₈H₆O₅₅F₈), in a periodic cell of 11.05 by 10.82 Å at 92° (1.19 nm²) that is 32.5 Å high.", "dft": "Plane-wave PAW DFT in our DFT code, with a cutoff of 570 eV (around which the plane waves fade out), the Γ point alone, Gaussian smearing of 0.02 eV and a dipole correction. Each gas is one molecule in a box, at the same cutoff. Structures were converged on r²SCAN+rVV10's own forces, to 0.03 eV/Å unless a doubt says otherwise, by our optimiser, in which a learned potential only chooses the next point. Each energy is then a single point with a search for lower electronic states, magnetic ones included. The values in HSE06-D3(BJ), rev-vdW-DF2, RPBE and ωB97M-V are such single points on r²SCAN+rVV10's structures, and not those methods' own minima or saddles. RPBE has no dispersion term, so can put a state that dispersion binds, as it does a large adsorbed molecule, far too high.", "search": "Each changed surface was searched with the potential PET-MAD-S 1.6, learned from r²SCAN without spin, with D3(BJ) added, in 144 to 528 relaxations from random starts, short hot dynamics, ligands placed anew and hops of anions. Only forms in which every ligand is whole and bonded to the reacting atom, and no other metal atom has moved by over 1.6 Å, were counted. Those counts include a deeper search, from new starts and with more moves of anions, for the surface without its Hf atom and 4 F. The vacancy was also searched without the limit on moves, which gained 0.1 eV at most. More starts were then made from these states' forms and their relatives' (with other ligands, or more or fewer, on this slab or a like one), and most were first relaxed and ranked with a second learned potential. Such a start led DFT to the given form of [the starting surface] and [the surface with 1 H on its Hf atom and 1 F fewer]. This record's counts and times leave out that ranking, and the starts that weren't kept. Molecules' shapes and spins were searched with the learned potential OrbMol-v2. DFT relaxed the lowest one or few of each, and its own lowest is given. A lower form may exist."}, "known_errors": ["This sort missed our check against the temperatures at which chlorosilanes and TiCl₄ begin to etch fluoride powders, which tests only an order. Over 17 cases, the energy of an atom's whole removal from one flat face in r²SCAN+rVV10 put 28 of 38 like pairs (74%) in the measured order, where the mark was 75% and chance gives 50%. Those cases rest on seven slabs, and no other ligand or sort of surface was tested.", "A search with twice the effort and another seed led DFT to a form of one of the changed surfaces over 0.1 eV lower in 11 of 46 repeated cases (by up to 1.33 eV). Those repeats were made without any deeper search. On halides, slabs with 1.5 to 2.1 times the atoms changed 12 cases' energies by 0.076 eV on average (2.1% of their mean size), and by at most 0.22. VASP, on the same structures and where it found the same total moments, changed 26 cases' energies by 0.035 eV on average (1.3% of their mean size), and by at most 0.18. A finer k-mesh changed 24 cases' energies by 0.007 eV on average (0.2% of their mean size), and by at most 0.08.", "With two or more ligands on the atom, one search alone can miss a far lower form. ", "Molecules and crystals passed our check of the changes between like cases, against measured or tabulated enthalpies, which include the vibrations that these energies lack. r²SCAN+rVV10's mean errors, with their shares of the enthalpies' mean size, were 0.17 eV (5%) for 19 sublimations of halides, 0.10 eV (9%) for 13 gaseous dimers and adducts, 0.31 eV (33%) for 9 gas reactions that each exchange two to four F for Cl (half of it from InF₃ alone) and 0.33 eV (35%) for 4 reactions that form gaseous acetylacetonates. In the first two groups its values mostly lie above the enthalpies. On r²SCAN+rVV10's structures the four shares were 4, 8, 50 and 52% in HSE06-D3(BJ); 11, 10, 39 and 46% in rev-vdW-DF2; 43, 42, 41 and 53% in RPBE; 4, 5, 35 and 24% in ωB97M-V.", "Energies are electronic ones, extrapolated to no smearing, with no zero-point, thermal or entropy terms and no spin–orbit coupling. They hold for this slab and coverage, and the slab's size wasn't varied for this case.", "These are differences between minima. No barrier was calculated, nor any decomposition of the ligands, and each gas is the one written molecule, though some would condense or form larger ones."], "doubts": ["This is one patch of 1.2 nm² of one glass, whose sites differ from each other and from other patches'."], "values": [{"quantity": "energy to take up the last ligand from its acid", "definition": "[the starting surface] + H₂ → [the surface with 1 H on its Hf atom and 1 F fewer] + HF", "eV": {"r²SCAN+rVV10": 2.23, "HSE06-D3(BJ)": 1.91, "rev-vdW-DF2": 2.04, "RPBE": 1.73, "ωB97M-V": 2.13}, "agreement": "The 4 methods with dispersion agree on the sign, and span 0.32 eV, or 14% of r²SCAN+rVV10's value. RPBE, without dispersion, has the same sign as r²SCAN+rVV10."}, {"quantity": "energy for the atom to leave with its ligands", "definition": "[the surface with 1 H on its Hf atom and 1 F fewer] → [the surface without its Hf atom and 4 F] + HfHF₃", "eV": {"r²SCAN+rVV10": 4.46, "HSE06-D3(BJ)": 4.32, "rev-vdW-DF2": 3.67, "RPBE": 2.23, "ωB97M-V": 4.54}, "agreement": "The 4 methods with dispersion agree on the sign, and span 0.87 eV, or 20% of r²SCAN+rVV10's value. RPBE, without dispersion, has the same sign as r²SCAN+rVV10."}, {"quantity": "energy for the atom to leave as its plain halide", "definition": "[the starting surface] → [the surface without its Hf atom and 4 F] + HfF₄", "eV": {"r²SCAN+rVV10": 4.53, "HSE06-D3(BJ)": 4.27, "rev-vdW-DF2": 3.63, "RPBE": 1.97, "ωB97M-V": 4.66}, "agreement": "The 4 methods with dispersion agree on the sign, and span 1.03 eV, or 23% of r²SCAN+rVV10's value. RPBE, without dispersion, has the same sign as r²SCAN+rVV10."}, {"quantity": "energy of the whole removal from this site", "definition": "[the starting surface] + H₂ → [the surface without its Hf atom and 4 F] + HfHF₃ + HF", "eV": {"r²SCAN+rVV10": 6.69, "HSE06-D3(BJ)": 6.22, "rev-vdW-DF2": 5.71, "RPBE": 3.96, "ωB97M-V": 6.66}, "agreement": "The 4 methods with dispersion agree on the sign, and span 0.98 eV, or 15% of r²SCAN+rVV10's value. RPBE, without dispersion, has the same sign as r²SCAN+rVV10."}, {"quantity": "energy to take up the last ligand from another reagent", "definition": "[the starting surface] + SiH₄ → [the surface with 1 H on its Hf atom and 1 F fewer] + SiH₃F", "eV": {"r²SCAN+rVV10": 1.07, "HSE06-D3(BJ)": 0.91, "rev-vdW-DF2": 0.94, "RPBE": 0.76, "ωB97M-V": 1.02}, "agreement": "The 4 methods with dispersion agree on the sign, and span 0.16 eV, or 15% of r²SCAN+rVV10's value. RPBE, without dispersion, has the same sign as r²SCAN+rVV10."}, {"quantity": "energy of the whole removal from this site by that reagent", "definition": "[the starting surface] + SiH₄ → [the surface without its Hf atom and 4 F] + HfHF₃ + SiH₃F", "eV": {"r²SCAN+rVV10": 5.53, "HSE06-D3(BJ)": 5.22, "rev-vdW-DF2": 4.61, "RPBE": 2.98, "ωB97M-V": 5.56}, "agreement": "The 4 methods with dispersion agree on the sign, and span 0.95 eV, or 17% of r²SCAN+rVV10's value. RPBE, without dispersion, has the same sign as r²SCAN+rVV10."}], "notes": ["With 1 H, 1 H lies under the surface, and no way there was calculated. So that state's energy isn't that of binding on top.", "Around the vacancy, 1 of the surface's own O has changed site. That state's energy includes this, on which the methods can differ much."], "states": {"about": "All of these are r²SCAN+rVV10's, unless a key names another method. An atom's number is its place in the cell, and a bonded neighbour is any atom within about 1.3 times the sum of the covalent radii. A slab's gap and edges are those of the whole thin slab at its k-points, surface states and underside included, so they aren't the material's own. Where a molecule has no bound empty level, its LUMO is a state of its box. The dipole is the whole cell's, and is positive where its positive end is on top. Numbers differ from state to state. Positions are those of the reacting atom, its ligands and their bonded neighbours, or of the atoms around a vacancy, with the vacuum along +z.", "each": [{"state": "the starting surface", "formula": "Hf₂₈H₆O₅₅F₈", "other_starts_relaxed_by_dft_lie_higher_by_eV": [0.21], "bonded_neighbours_Å": {"Hf55": "F97 1.88, F72 2.07, F94 2.12, F96 2.16, F95 2.20, O81 1.94"}, "bonds_that_tie_it_to_the_surface_Å": {"Hf55": [1.94, 2.07, 2.12, 2.16, 2.2]}, "bader_charges_e": {"Hf55": 2.83}, "gap_eV": {"r²SCAN+rVV10": 4.42, "HSE06-D3(BJ)": 5.53}, "band_edges_from_the_vacuum_eV": {"r²SCAN+rVV10": {"highest_filled": -7.47, "lowest_empty": -3.05}, "HSE06-D3(BJ)": {"highest_filled": -8.19, "lowest_empty": -2.66}}, "dipole_e_Å": -0.63, "positions_Å": "Hf55 4.42 5.08 17.03; F72 5.22 3.18 17.17; O81 6.02 6.02 16.47; F94 3.00 6.65 17.15; F95 2.74 3.65 16.98; F96 3.51 5.46 15.11; F97 4.49 5.29 18.90"}, {"state": "the surface with 1 H on its Hf atom and 1 F fewer", "formula": "Hf₂₈H₇O₅₅F₇", "other_starts_relaxed_by_dft_lie_higher_by_eV": [0.14, 0.19, 0.4, 0.48], "bonded_neighbours_Å": {"Hf55": "F96 1.88, F72 2.08, F94 2.13, F95 2.20, O81 1.94, H97 2.06"}, "bonds_that_tie_it_to_the_surface_Å": {"Hf55": [1.94, 2.08, 2.13, 2.2]}, "ligands'_bonds_to_metal_atoms_Å": ["H: H97–Hf55 2.06, H97–Hf84 2.14"], "rise_from_its_starting_place_Å": -0.07, "bader_charges_e": {"Hf55": 2.76, "H97": -0.63}, "gap_eV": {"r²SCAN+rVV10": 4.4, "HSE06-D3(BJ)": 5.51}, "band_edges_from_the_vacuum_eV": {"r²SCAN+rVV10": {"highest_filled": -7.54, "lowest_empty": -3.14}, "HSE06-D3(BJ)": {"highest_filled": -8.28, "lowest_empty": -2.77}}, "dipole_e_Å": -0.68, "positions_Å": "Hf55 4.37 5.05 16.97; F72 5.20 3.15 17.20; O81 5.96 6.00 16.40; Hf84 1.88 6.94 15.40; F94 2.98 6.66 17.14; F95 2.70 3.62 17.00; F96 4.41 5.29 18.83; H97 3.42 5.47 15.18"}, {"state": "H₂", "formula": "H₂", "bonded_neighbours_Å": {"H1": "H2 0.74"}, "bader_charges_e": {"H1": 0.0, "H2": 0.0}}, {"state": "HF", "formula": "HF", "bonded_neighbours_Å": {"H1": "F2 0.92"}, "bader_charges_e": {"H1": 0.72, "F2": -0.72}}, {"state": "the surface without its Hf atom and 4 F", "formula": "Hf₂₇H₆O₅₅F₄", "other_starts_relaxed_by_dft_lie_higher_by_eV": [0.21, 0.35, 0.42], "bonded_neighbours_Å": {"F92": "Hf82 1.91", "Hf82": "F92 1.91, O81 1.96, O67 1.99, O76 2.11, O54 2.18", "Hf77": "O23 2.00, O51 2.01, O73 2.07, O76 2.15, O53 2.24, O64 2.26", "Hf72": "O23 1.98, O57 1.99, O51 2.07, O65 2.08, F80 2.23, F75 2.34", "Hf70": "F69 1.89, O55 2.01, O78 2.05, O60 2.07, O66 2.11", "Hf24": "O44 2.00, O64 2.01, O25 2.02, O51 2.08, O10 2.11, O79 2.23", "O79": "Hf48 1.99, Hf38 2.20, Hf24 2.23", "Hf38": "O34 1.99, O29 2.05, O10 2.09, O55 2.13, O79 2.20, O83 2.29, O44 2.34"}, "gap_eV": {"r²SCAN+rVV10": 4.35, "HSE06-D3(BJ)": 5.45}, "dipole_e_Å": -0.44, "positions_Å": "Hf24 4.00 3.95 12.77; Hf38 6.21 5.76 11.69; Hf70 7.59 6.55 15.21; Hf72 4.60 1.57 15.97; Hf77 2.01 3.12 15.26; O79 4.14 6.14 12.36; Hf82 1.89 7.03 15.51; F92 3.17 6.84 16.91"}, {"state": "HfHF₃", "formula": "HfHF₃", "bonded_neighbours_Å": {"Hf1": "H2 1.82, F5 1.88, F3 1.88, F4 1.88"}, "bader_charges_e": {"Hf1": 2.61, "H2": -0.53, "F3": -0.69, "F4": -0.69, "F5": -0.69}, "homo_lumo_gap_eV": {"r²SCAN+rVV10": 6.26, "HSE06-D3(BJ)": 7.25}, "positions_Å": "Hf1 8.22 8.26 8.28; H2 6.71 7.92 9.25; F3 9.05 6.61 7.97; F4 7.66 9.08 6.68; F5 9.29 9.41 9.32"}, {"state": "HfF₄", "formula": "HfF₄", "bonded_neighbours_Å": {"Hf1": "F5 1.89, F2 1.89, F4 1.89, F3 1.89"}, "bader_charges_e": {"Hf1": 2.78, "F5": -0.69}}, {"state": "SiH₄", "formula": "SiH₄", "bonded_neighbours_Å": {"Si1": "H2 1.48, H4 1.48, H3 1.48, H5 1.48"}, "bader_charges_e": {"Si1": 2.77, "H5": -0.69}}, {"state": "SiH₃F", "formula": "SiH₃F", "bonded_neighbours_Å": {"Si1": "H3 1.48, H2 1.48, H4 1.48, F5 1.60"}, "bader_charges_e": {"Si1": 2.96, "H4": -0.7, "F5": -0.87}}]}, "run_times": ["r²SCAN+rVV10 relaxation in our DFT code, with the learned potential PET-MAD choosing the steps, 17 runs (92 to 97 atoms): 44 to 158 s each on 16 vCPUs (AMD EPYC, AMD EPYC 9755, Intel Xeon).", "r²SCAN+rVV10 single point in our DFT code, with a search for lower electronic states, 17 runs (92 to 97 atoms): 86 to 259 s each on 16 vCPUs (AMD EPYC, AMD EPYC 9755, Intel Xeon).", "search for low forms with the learned potential PET-MAD and D3(BJ), 4 runs (92 to 97 atoms): 970 to 3,118 s each on 16 vCPUs (AMD EPYC, Intel Xeon).", "search for low forms with the learned potential PET-MAD and D3(BJ), 2 runs (92 to 97 atoms): 1,340 to 1,864 s each on 32 vCPUs (AMD EPYC, Intel Xeon).", "rev-vdW-DF2 single point in our DFT code, with a search for lower electronic states, 4 runs (92 to 97 atoms): 72 to 135 s each on 16 vCPUs (AMD EPYC, AMD EPYC 9755, Intel Xeon 6975P-C).", "RPBE single point in our DFT code, with a search for lower electronic states, 4 runs (92 to 97 atoms): 41 to 106 s each on 16 vCPUs (AMD EPYC, AMD EPYC 9755, Intel Xeon 6975P-C).", "HSE06-D3(BJ) single point in our DFT code, with a search for lower electronic states, 2 runs (97 atoms): 20 s each on one H100.", "ωB97M-V single point in our DFT code, with a search for lower electronic states, 2 runs (97 atoms): 52 to 56 s each on one H100.", "search for a molecule's low forms with the learned potential OrbMol-v2, 6 runs (2 to 5 atoms): 13 to 21 s each on 8 vCPUs (AMD EPYC, Intel Xeon).", "r²SCAN+rVV10 relaxation of a molecule in our DFT code, with the learned potential OrbMol-v2 choosing the steps, 6 runs (2 to 5 atoms): 10 to 37 s each on 16 vCPUs (AMD EPYC).", "r²SCAN+rVV10 single point of a molecule in our DFT code, with a search for lower electronic states, 6 runs (2 to 5 atoms): 32 to 98 s each on 8 vCPUs (AMD EPYC).", "rev-vdW-DF2 single point of a molecule in our DFT code, with a search for lower electronic states, 6 runs (2 to 5 atoms): 16 to 39 s each on 8 vCPUs (AMD EPYC).", "RPBE single point of a molecule in our DFT code, with a search for lower electronic states, 6 runs (2 to 5 atoms): 8 to 19 s each on 8 vCPUs (AMD EPYC).", "HSE06-D3(BJ) single point of a molecule in our DFT code, with a search for lower electronic states, 5 runs (2 to 5 atoms): 19 to 42 s each on 8 vCPUs (AMD EPYC).", "ωB97M-V single point of a molecule in our DFT code, with a search for lower electronic states, 4 runs (2 to 5 atoms): 66 to 215 s each on 8 vCPUs (AMD EPYC).", "HSE06-D3(BJ) single point in our DFT code, with a search for lower electronic states (92 atoms): 20 s on one H200.", "ωB97M-V single point in our DFT code, with a search for lower electronic states (92 atoms): 46 s on one H200.", "a run of our DFT code that needed more memory (5 atoms): 107 s on 8 vCPUs (AMD EPYC).", "ωB97M-V single point of a molecule in our DFT code, with a search for lower electronic states (5 atoms): 19 s on one H200.", "HSE06-D3(BJ) single point of a molecule in our DFT code, with a search for lower electronic states (5 atoms): 11 s on one H200.", "ωB97M-V single point of a molecule in our DFT code, with a search for lower electronic states (5 atoms): 17 s on one H100.", "HSE06-D3(BJ) single point in our DFT code, with a search for lower electronic states (92 atoms): 822 s on 16 vCPUs (AMD EPYC 9755).", "ωB97M-V single point in our DFT code, with a search for lower electronic states (92 atoms): 2,588 s on 16 vCPUs (AMD EPYC)."]}